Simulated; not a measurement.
{"formula": "YbO(OH)", "space_group": "P2_1/m", "property": "dielectric response", "method": {"name": "r²SCAN finite displacements for the vibrations and the Born charges, by forces and Berry phases, and HSE06 perturbation theory for the electronic permittivity, at 0 K, in its magnetic order", "program": "dft", "known_error": "In our tests of this method on magnetic insulators in which HSE06 gave a value, most of them with a U, the electronic permittivity was typically 5% from the measured one (12 crystals, whose mean errors reached 10%), and the static one typically 7% (15, many measured at room temperature, whose mean errors reached 21%), but no tested crystal was molecular or hydrogen-bonded."}, "notes": ["Perturbation theory here doesn't take r²SCAN with spin, so the electronic permittivity is HSE06's, on the same structure.", "Harmonic stretches of bonds to H lie several per cent above the real ones.", "Any group that turns in the real crystal, and would add to the static permittivity, is held here in one orientation.", "The indices and the reflectance, at normal incidence, hold well below the gap and above the vibrations, and the polarisability is by Clausius and Mossotti's relation. A single permittivity is a mean over directions, and the single index and the reflectance follow from the mean electronic permittivity. The principal indices are listed lowest first, and the birefringence is their spread.", "Tensors have x along a and y in the plane of a and b, and a Born tensor is that of the atom at its site's listed position, with a row for each direction of the field. An element's sites are numbered in the structure's order.", "The listed frequencies are harmonic, at Γ and transverse, with each degenerate set given once. Stability away from Γ wasn't calculated.", "The values leave out spin–orbit coupling.", "The remaining notes are on the crystal's structure and ground state.", "r²SCAN binds trivalent Yb too weakly, by about 0.6 eV for each Yb atom beyond its usual error, and divalent YbCl₂ by 0.4, in our tests against measurement. It also puts Yb's filled 4f levels too high, which narrows the gap of a compound of divalent Yb or closes it.", "Beside the open 4f shell of trivalent Ce, Eu or Yb, the gap in r²SCAN usually opens at the 4f levels, and was 4 to 8 times too narrow in our tests on five oxides.", "With spin–orbit coupling a gap in r²SCAN is usually too narrow, so it needn't be nearer the real one than the gap without.", "r²SCAN can choose the wrong magnetic order, or give one to a crystal that really has none."], "caution": "Some of these results are doubtful; see the notes after them.", "structure": {"cell": {"a": 4.26, "b": 3.563, "c": 5.839, "beta": 109.07}, "sites": [["Yb", "2e", 0.1696, 0.25, 0.3116], ["O", "2e", 0.7335, 0.25, 0.4453], ["O", "2e", 0.7512, 0.25, 0.9365], ["H", "2e", 0.5186, 0.25, 0.9188]], "relaxed_in": "r²SCAN", "starting_structure": "a calculated one from the Materials Project"}, "values": {"static_permittivity": 15.8, "electronic_permittivity": 3.42, "ionic_permittivity": 12.3, "refractive_index": 1.85, "principal_refractive_indices": [1.81, 1.866, 1.871], "birefringence": 0.061, "reflectance_below_the_gap": 0.089, "electronic_polarisability_Å3_per_formula_unit": 4.46, "static_permittivity_tensor": [[9.78, 0, -0.45], [0, 27.9, 0], [-0.45, 0, 9.6]], "electronic_permittivity_tensor": [[3.48, 0, -0.02], [0, 3.5, 0], [-0.02, 0, 3.28]], "born_charges_e": [{"site": "Yb", "mean": 3.53, "tensor": [[3.65, 0, 0.02], [0, 3.62, 0], [-0.01, 0, 3.33]]}, {"site": "O1", "mean": -2.31, "tensor": [[-2.8, 0, 0.02], [0, -2.42, 0], [0.05, 0, -1.71]]}, {"site": "O2", "mean": -1.65, "tensor": [[-1.2, 0, 0.04], [0, -1.71, 0], [0.06, 0, -2.04]]}, {"site": "H", "mean": 0.42, "tensor": [[0.34, 0, -0.08], [0, 0.5, 0], [-0.1, 0, 0.41]]}], "infrared_active_frequencies_cm-1": [184, 245, 275, 309, 344, 346, 463, 680, 3802], "permittivity_that_each_adds": [7.35, 0.01, 0.39, 1.58, 1.91, 0.77, 0.19, 0.14, 0.0], "other_optical_frequencies_cm-1": [125, 137, 189, 262, 290, 398, 431, 447, 513, 676, 831, 3787], "highest_polar_longitudinal_frequency_cm-1": 3809}, "ground_state": {"method": "r²SCAN", "program": "dft", "energy_above_hull_meV_per_atom": 0, "magnetic_order": "antiferromagnetic", "kind_of_order_is_decided_in_this_method": false}, "notes_on_the_results": {"notes": ["Of the 12.3 that the ions add to the mean permittivity, 7.35 comes from the vibration at 184 cm⁻¹ (kinetic energy 56% H and 40% O), 1.91 from that at 344 cm⁻¹ (90% O) and 1.58 from that at 309 cm⁻¹ (82% O and 15% Yb). The polar vibrations' mean frequency, weighted by what each adds and taken over inverse squares, is 217 cm⁻¹.", "The lowest optical vibration's kinetic energy is 99% Yb, and the highest one's 94% H.", "Where the gap without exact exchange is narrow or closed, as it is here, HSE06's electronic permittivity can be far off.", "The structure's symmetry forbids piezoelectricity.", "For comparison, the crystal was relaxed again and calculated wholly in PBEsol, with a U of 5.4 eV on Yb. Its volume there is 1.8% smaller. Its gap on the k-mesh is then 1.68 eV. That gives a mean electronic permittivity of 4.02 and no firm static one, with the lowest vibration at 100i cm⁻¹. That relaxation, and any run in PBEsol with phonons or Berry phases, count in this record's times, but not in its values.", "The remaining notes are on the crystal's structure and ground state.", "Learned potentials relaxed some other structures of this formula and put them higher, and DFT didn't calculate them, so one may still be lower.", "The magnetic order is undecided, since the lowest states are too close to rank with confidence."]}, "run_times": {"this_property": ["r²SCAN finite-difference Γ-point phonons with their ground state, 2 runs (16 atoms, spin-polarised): 30 min (224 k-points) and 91 min (880 k-points) on 16 vCPUs (AMD EPYC).", "r²SCAN single point with Berry-phase polarisation, 17 runs (16 atoms, 396 k-points, spin-polarised): 2.0 to 39 min each on 16 vCPUs (AMD EPYC), summing to 2.2 h.", "r²SCAN single point with Berry-phase polarisation, with its SCF unconverged, 2 runs (16 atoms, 396 k-points, spin-polarised): 5.2 to 5.3 min each on 16 vCPUs (AMD EPYC).", "HSE06 single point (16 atoms, 50 k-points, spin-polarised): 6.8 min on 16 vCPUs (AMD EPYC).", "HSE06 DFPT permittivity and Born charges with their ground state (16 atoms, 50 k-points, spin-polarised): 26 min on 32 vCPUs (AMD EPYC).", "PBEsol+U single point, 4 runs (16 atoms, spin-polarised): from 11 s (40 k-points, light settings) to 49 s (60 k-points) on 4 vCPUs (AMD EPYC), summing to 94 s.", "PBEsol+U single point (16 atoms, 224 k-points, spin-polarised): 20 s on 16 vCPUs (AMD EPYC).", "PBEsol+U search for the lowest filling of the orbitals, 2 runs (16 atoms, 18 k-points, spin-polarised, light settings): 7 to 38 s each on 4 vCPUs (AMD EPYC).", "PBEsol+U relaxation (16 atoms, 60 k-points, spin-polarised, 8 steps): 47 s on 16 vCPUs (AMD EPYC).", "PBEsol+U single point with band energies, 2 runs (16 atoms, 224 k-points, spin-polarised): 23 s (bands at 21 k-points) and 32 s (bands at 132 k-points) on 16 vCPUs (AMD EPYC).", "PBEsol+U DFPT Γ-point phonons, permittivity and Born charges with their ground state (16 atoms, 100 k-points, 400-point k-mesh for the field's response in a reduced basis, spin-polarised): 24 min on 16 vCPUs (AMD EPYC).", "Together these used 93 vCPU-hours."]}}